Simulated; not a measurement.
{"material": "amorphous As₅₀Sb₁₇Te₃₃", "nominal_atomic_percent": {"As": 50.0, "Sb": 17.0, "Te": 33.0}, "how_its_cells_were_made": "A learned potential (a NEP) cooled 6 melts of about 100 atoms (starting temperature 1200 K) at 0.7 K/ps, under 0.3 GPa, and another, PET-MAD, annealed them. VASP, in r²SCAN+rVV10 without spin, then relaxed each glass's atoms and volume at 0 K. The melts were cooled under a load, which was chosen to bring six trial glasses near their measured densities. So fast a quench leaves more disorder than a real glass has, and the composition may really crystallise or unmix.", "cell": "Number 2 of 6. One cell's values scatter about the glass's.", "atoms_in_the_cell": {"As": 51, "Sb": 17, "Te": 34}, "structure": {"method": "A learned potential's quench, last relaxed in r²SCAN+rVV10 by our DFT code.", "cubic_cell_side_angstrom": 14.557, "positions_angstrom": {"As": [[11.38, 12.62, 8.19], [13.25, 4.85, 6.7], [10.27, 12.93, 14.3], [11.02, 10.16, 4.77], [5.97, 9.63, 1.67], [1.89, 4.06, 8.81], [1.79, 1.42, 6.87], [4.66, 1.36, 12.24], [9.62, 7.31, 13.93], [11.69, 6.2, 10.82], [3.39, 5.82, 9.71], [1.23, 14.51, 2.46], [3.74, 3.69, 12.26], [8.4, 9.39, 13.64], [11.7, 6.83, 6.48], [10.16, 10.33, 2.5], [1.56, 9.45, 7.55], [13.4, 11.51, 10.9], [4.7, 2.55, 8.68], [14.53, 1.64, 3.96], [3.67, 1.61, 3.89], [8.32, 5.68, 4.23], [1.68, 6.96, 7.06], [11.45, 3.73, 8.09], [3.18, 14.34, 5.58], [1.72, 9.18, 10.04], [1.85, 3.0, 4.93], [11.12, 2.88, 11.97], [13.07, 14.46, 11.94], [3.45, 0.99, 10.1], [10.71, 0.5, 11.43], [5.22, 4.3, 10.37], [1.47, 13.02, 4.4], [13.86, 9.13, 10.49], [1.51, 6.75, 4.6], [10.97, 11.65, 10.38], [1.84, 2.73, 10.96], [12.89, 6.87, 12.9], [3.91, 5.94, 7.3], [7.93, 9.05, 3.0], [11.03, 3.39, 4.34], [7.68, 6.53, 0.73], [0.06, 5.8, 8.58], [10.03, 5.74, 8.03], [12.77, 2.79, 2.61], [6.24, 8.27, 14.17], [9.72, 12.72, 2.11], [12.58, 3.99, 10.28], [9.12, 3.78, 2.75], [12.0, 9.24, 1.23], [10.41, 9.3, 9.78]], "Sb": [[3.86, 5.17, 1.11], [2.48, 7.86, 12.91], [8.06, 9.74, 10.99], [11.9, 14.03, 2.91], [3.55, 12.07, 14.45], [14.09, 12.5, 8.47], [6.0, 12.39, 1.46], [5.92, 11.88, 8.5], [7.84, 1.44, 3.27], [7.1, 1.29, 8.46], [14.33, 10.44, 2.19], [2.25, 11.7, 10.81], [3.83, 8.17, 4.15], [7.74, 1.28, 13.79], [14.16, 5.07, 2.11], [9.33, 11.83, 6.11], [9.0, 5.72, 11.74]], "Te": [[5.83, 2.42, 5.21], [2.29, 7.5, 1.2], [5.76, 1.46, 1.24], [6.64, 13.82, 10.39], [7.22, 4.46, 13.67], [6.47, 13.84, 6.45], [13.03, 11.83, 4.49], [10.89, 6.31, 4.0], [13.74, 0.96, 6.44], [14.25, 13.19, 0.78], [10.54, 0.68, 5.14], [4.81, 5.48, 3.75], [3.14, 11.39, 3.26], [8.85, 9.47, 7.64], [13.35, 2.09, 13.32], [7.66, 12.78, 13.63], [3.13, 12.31, 8.13], [11.49, 10.62, 13.63], [0.71, 9.92, 13.33], [1.67, 3.34, 1.19], [14.0, 8.3, 4.35], [7.02, 10.84, 4.68], [4.7, 10.98, 12.01], [7.06, 7.25, 10.33], [8.13, 4.58, 6.61], [10.01, 1.3, 0.9], [10.59, 0.46, 8.79], [5.01, 8.26, 6.8], [2.74, 0.11, 13.59], [8.66, 3.29, 10.19], [14.36, 0.49, 9.69], [0.64, 5.79, 12.28], [12.14, 5.02, 0.1], [13.48, 9.21, 7.81]]}}, "density": {"method": "The volume that VASP's r²SCAN+rVV10 gave after the learned potential's quench.", "known_error": "It was about 4% under the measured density in 32 chalcogenide glasses and films.", "g_per_cm3": 5.51}, "thermal_conductivity": {"method": "Calculated by the harmonic theory of Allen and Feldman, in r²SCAN+rVV10 without spin, by our plane-wave PAW DFT code. That relaxed the cell's atoms again at its volume, to 0.003 eV/Å, and found its force constants by perturbation theory, at 300 eV and Γ. They were interpolated to 4×4×4 wavevectors. The long-ranged forces of the Born charges are left out in this cell, where the filled and empty levels at that k-point, which may be a defect's, lie within 0.5 eV, and the levels there are smeared by 0.05 eV. A mode's diffusivity sums its couplings to the others by the heat flux, and we gave that sum's delta function a Gaussian's standard deviation of 0.34 meV, which is four spacings of the lower half of the modes. The modes have Bose–Einstein statistics, and the structure is frozen at every temperature. Anharmonicity, the long free paths of sound waves, any electrons' heat and a film's interfaces are left out.", "known_error": "It usually reads low, and it failed its check on changes. For about 35 chalcogenide glasses and films at room temperature, it gave a median of about 0.75 of the measured value, and 0.6 to 1.15 for eight in ten. Most bulk selenides read about 0.7, as did Ge₂Sb₂Te₅, the best-measured film, while one laboratory's films and two Te-rich glasses mostly read high. It followed the changes among bulk Ge–Ga–Se glasses, but among like tellurides it did worse than assuming none. Other temperatures are unchecked, and many such glasses soften or crystallise below 600 K.", "at_300_k_w_per_m_k": 0.136, "along_x_y_and_z_at_300_k_w_per_m_k": [0.135, 0.138, 0.134], "by_temperature_w_per_m_k": {"100 K": 0.127, "150 K": 0.132, "200 K": 0.134, "250 K": 0.135, "300 K": 0.136, "400 K": 0.136, "500 K": 0.136, "600 K": 0.137}}, "run_times": ["r²SCAN+rVV10 relaxation, perturbation theory and Allen–Feldman sums in our DFT code (102 atoms): 1,138 s on 16 vCPUs (AMD EPYC)."]}